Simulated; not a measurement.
{"formula": "K2Re3S6", "space_group": "C2/c", "property": "Bader charges", "method": {"name": "r²SCAN, with Bader's analysis of the density", "program": "our DFT code", "known_error": "In our tests on over 100 crystals, our DFT code's and VASP's mean charges of an element differed by 0.01 e in the median, and by about 0.3 e at most, in perchlorates, where our DFT code's match a calculation with all the electrons."}, "notes": ["Sites are numbered by element in the order of the structure's list, and are given only where an element's atoms differ by 0.05 e or more.", "A Bader charge is not an oxidation state: in a salt it's usually smaller, and in an alloy it also counts how the atoms share the space.", "Our own script averages the atoms' charges, and gives any maximum of the density on a bond between two like atoms of a non-metal or metalloid to those atoms.", "The values leave out spin–orbit coupling.", "The remaining notes are on the crystal's structure and ground state.", "The gap in r²SCAN is typically 20 to 30% too narrow, by our tests."], "structure": {"cell": {"a": 16.571, "b": 9.787, "c": 11.909, "beta": 91.47}, "sites": [["K", "4e", 0, 0.1084, 0.25], ["K", "4e", 0, 0.7141, 0.25], ["K", "8f", 0.116, 0.2578, 0.0189], ["Re", "8f", 0.1565, 0.3474, 0.475], ["Re", "8f", 0.2074, 0.1751, 0.6287], ["Re", "8f", 0.2078, 0.1067, 0.4151], ["S", "8f", 0.0299, 0.4705, 0.4259], ["S", "8f", 0.0836, 0.1385, 0.5182], ["S", "8f", 0.1475, 0.083, 0.8021], ["S", "8f", 0.1637, 0.4046, 0.6705], ["S", "8f", 0.1642, 0.2787, 0.2815], ["S", "8f", 0.2426, 0.4598, 0.9348]], "relaxed_in": "r²SCAN", "starting_structure": "a measured one from the Crystallography Open Database"}, "values": {"mean_charges_e": {"K": 0.83, "Re": 1.0, "S": -0.78}, "charges_of_unlike_sites_e": {"S1": -0.57, "S2": -0.84, "S3": -1.0, "S4": -0.7, "S5": -0.76, "S6": -0.77}, "mean_basin_volumes_Å3": {"K": 20.9, "Re": 13.4, "S": 26.5}}, "ground_state": {"method": "r²SCAN", "program": "our DFT code", "energy_above_hull_meV_per_atom": 0, "magnetic_order": "none"}, "run_times": {"this_property": ["Our DFT code, r²SCAN single point with Bader charges (44 atoms, 48 k-points): 52 s on 16 vCPUs (AMD EPYC)."]}}